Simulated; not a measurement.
{"formula": "CuMg9O10", "space_group": "C2/m", "property": "surface energy and band edges", "of": {"face": "(4 0 -1)", "termination": "half a plane of Cu, with O at 0.17 Å beneath it as cut"}, "method": {"name": "r²SCAN on a slab", "program": "dft"}, "notes": ["The cut leaves half of one plane on each side, and a face that ends in a whole plane can have very different values.", "The cut breaks 20.5 Mg–O (2.05 to 2.17 Å) and 5.1 Cu–O (2.03 to 2.18 Å) bonds per nm², for the two new faces together.", "The slab is bare and stoichiometric. A learned potential (PET-OMat) chose its cut and starting positions, from which r²SCAN relaxed it, with its middle held.", "The remaining notes are on the crystal's structure and ground state.", "r²SCAN can choose the wrong magnetic order, or give one to a crystal that really has none."], "caution": "Some of these results are doubtful; see the notes after them.", "structure": {"cell": {"a": 12.827, "b": 2.993, "c": 9.899, "beta": 101.32}, "sites": [["Cu", "2a", 0, 0, 0], ["Mg", "2d", 0, 0.5, 0.5], ["Mg", "4i", 0.1009, 0, 0.3022], ["Mg", "4i", 0.1995, 0, 0.6004], ["Mg", "4i", 0.3023, 0, 0.898], ["Mg", "4i", 0.403, 0, 0.2004], ["O", "4i", 0.0498, 0, 0.6493], ["O", "4i", 0.1468, 0, 0.9523], ["O", "4i", 0.2517, 0, 0.2484], ["O", "4i", 0.3491, 0, 0.5487], ["O", "4i", 0.4468, 0, 0.8408]], "relaxed_in": "r²SCAN", "starting_structure": "a calculated one from the Materials Project", "slab": {"atoms": 240, "thickness_A": 19.1, "surface_cell": {"a": 2.99, "b": 39.15, "gamma": 90.0}}}, "values": {"surface_energy_J_per_m2": null, "ionisation_energy_eV": null, "electron_affinity_eV": null}, "ground_state": {"method": "r²SCAN", "program": "dft", "energy_above_hull_meV_per_atom": 29, "magnetic_order": "antiferromagnetic"}, "notes_on_the_results": {"notes": ["The slab, or the cell that it's set against, may not have kept the crystal's state of spins and orbitals, since the slab has under a quarter of that cell's gap. So its figures are unreliable, and none is given as a value.", "The remaining notes are on the crystal's structure and ground state.", "Without a U, the gap in r²SCAN of a compound with moments on an open d shell can be several times too narrow."], "on_the_method": {"known_error": "None applies, since it gives no value."}}, "run_times": {"this_property": ["The learned potential PET-OMat, first guess at the structure, which DFT may not use (40 atoms): 9 s on 4 vCPUs (AMD EPYC).", "The learned potential PET-OMat, screening and relaxations of candidate slabs, 6 runs: from 11 s (at most 96 atoms) to 13 min (at most 200 atoms, 13 faces) on 16 vCPUs, summing to 22 min.", "r²SCAN relaxation in a fixed cell, 6 runs (spin-polarised, cell with vacuum): from 3.0 min (200 atoms, 4 k-points, 5 steps) to 8.4 min (160 atoms, 13 k-points, 4 steps) on 16 vCPUs (AMD EPYC), summing to 35 min.", "r²SCAN relaxation in a fixed cell (240 atoms, 13 k-points, spin-polarised, cell with vacuum, 6 steps): 14 min on 32 vCPUs (AMD EPYC).", "r²SCAN single point, 11 runs (spin-polarised): from 20 s (40 atoms, 90 k-points) to 19 min (160 atoms, 38 k-points, cell with vacuum) on 16 vCPUs (AMD EPYC), summing to 54 min.", "r²SCAN single point, 2 runs (240 atoms, 38 k-points, spin-polarised, cell with vacuum): 22 to 26 min each on 32 vCPUs (Intel Xeon).", "r²SCAN single point with band energies, 4 runs (spin-polarised): from 10 s (40 atoms, 24 k-points, bands at 1 k-point) to 21 min (320 atoms, 9 k-points, bands at 14 k-points, cell with vacuum) on 16 vCPUs (AMD EPYC), summing to 36 min.", "HSE06 single point with band energies (40 atoms, 24 k-points, bands at 2 k-points, spin-polarised): 80 s on 16 vCPUs (AMD EPYC).", "HSE06 single point (120 atoms, 6 k-points, spin-polarised, cell with vacuum): 18 min on 16 vCPUs (AMD EPYC).", "Together these used 77 vCPU-hours.", "These runs were for 4 cuts of its faces together."]}}